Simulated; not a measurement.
{"step": "CH3NC(CH3)O* + O* → CH3C(O)NCH2* + OH*", "face": "Co(0001)", "about": "Part of a network of reactions for the thermal atomic layer deposition of Co on itself. The slab was cut from the crystal at rev-vdW-DF2's lattice (a = 2.478, c = 4.003 Å), and is 6.0 Å thick, with its lowest 50% of atoms held. It's a magnet in rev-vdW-DF2, with up to 1.7 μB on an atom, and the learned potentials that proposed its structures take no spin. In rev-vdW-DF2's tests of this slab with Cl, CO and an adatom, a finer k-mesh than the energies' moved an energy of adsorption by up to 0.02 eV (1.2%), a wider cell (where the site was the same) by 0.01 eV (0.7%), and more held layers by 0.02 eV (0.9%), where the percentages are of those energies' mean size. r²SCAN+rVV10 makes the clean slab a stronger magnet than rev-vdW-DF2 does (1.80 μB an atom against 1.67), and can stand apart on it: counted from CH₄ and H₂, it puts a C atom 0.67 eV higher, against at most 0.13 on the pure metals without spin.", "method": "Plane-wave PAW DFT in our DFT code. rev-vdW-DF2 made the structures and vibrations, from starts that learned potentials proposed, and r²SCAN+rVV10, optB88-vdW and RPBE are single points on those structures. optB88-vdW is close kin to rev-vdW-DF2, so their agreement shows little, and RPBE has no dispersion, so it binds large fragments too weakly. A star marks what is adsorbed. Each fragment is alone in its cell on a clean face, where a film that grows is crowded and rough. Energies are electronic, with no zero-point energy unless they say so. The slab is Co64, with its lowest 32 atoms held, in a cell of 0.85 nm² by 22.5 Å, with a dipole correction. Its k-mesh is 2×2 shifted for structures and 3×3 shifted for energies, which are extrapolated from a Gaussian smearing of 0.2 eV. Each energy had a search for lower electronic states. rev-vdW-DF2's also tested for a magnet, and the other methods have spin only where it found one. Wavenumbers are with the slab held still, so by the reduced mass the stretch of a bond to one of its atoms is too low, by up to about half where that atom is much the lighter. Reactants and products are each at their lowest found, and apart, from runs that aren't among those timed here. Atoms count as bonded within 1.22 times the sum of their covalent radii plus 0.1 Å, and hollows of different stacking aren't told apart.", "search": "The learned potential PET-MAD began 18 scans and 40 guesses with the bonds half made, and refined the lowest, which it also tried at 24 other places. Another learned potential climbed from 32 copies of the lowest tops. DFT tried 3 of the lowest paths, and a lower one may exist. Moves between sites and conformers are taken to be faster than the step. One calculator jumped between all these structures, which is the likely cause of any warning on its trajectory's energy.", "known_errors": ["Against 15 barriers of small molecules on Ru, Rh, Ir and NiAl, derived from measurements (three are those of functionals that match molecular beams, one of them RPBE), the mean absolute error was 0.41 eV (46% of the mean size) in rev-vdW-DF2, 0.50 (55%) in r²SCAN+rVV10, 0.35 (39%) in optB88-vdW and 0.16 (18%) in RPBE. On average rev-vdW-DF2 put the 7 from the gas 0.56 eV (77%) too low, the 5 splittings on the surface 0.29 eV (31%) too low and the 3 recombinations 0.28 eV (22%) too high. In rev-vdW-DF2, 29 differences between them of over 0.2 eV (0.87 on average) were 58% off, and 86% had the right sign. So rev-vdW-DF2 missed our pass mark (0.2 eV and 25%, with differences under 50% off and 85% right in sign). RPBE met it. Trends between faces are barely tested. No measured case had a halogen, a precursor or a large ligand, or was on Mo or a silicide.", "A random 162 steps were searched again on PET-MAD alone, about three times as hard and from another seed. In rev-vdW-DF2 its top was over 0.1 eV lower (about 14% of a typical barrier) in 24, and that much higher in 11. Only 10 of the lower ones were converged saddles that lead to the products, and those were at most 0.5 eV lower.", "As a test of the program alone, VASP made r²SCAN+rVV10 single points on the same structures for 1099 steps of smaller fragments without spin. Its barriers differed from our DFT code's by a mean 0.004 eV (0.6% of their mean size), and by at most 0.03."], "outcome": "The top is a saddle that was converged on DFT's forces, with a negative curvature along its mode. DFT relaxations from its two sides gave the structures before and after it. Those could stop at 0.05 eV/Å, so either may be a shelf and no true minimum.", "top_above_the_reactants_eV": {"rev-vdW-DF2": 1.27, "r²SCAN+rVV10": 1.13, "optB88-vdW": 1.36, "RPBE": 1.39, "range": "0.26 eV, 20% of their mean size (0.23 eV without RPBE)"}, "reaction_energy_eV": {"rev-vdW-DF2": 0.32, "r²SCAN+rVV10": 0.33, "optB88-vdW": 0.38, "RPBE": 0.46, "range": "0.14 eV, 38% of their mean size (0.06 eV without RPBE)", "signs": "agree"}, "rates": {"about": "By transition-state theory, at kT/h over the highest in free energy of the top and the two sides, with no tunnelling, diffusion or count of equivalent paths. Where two fragments meet, a constant is per site, and is to be multiplied by both coverages. The adsorbate's atoms vibrate harmonically on a rigid slab, with imaginary modes and those under 50 cm⁻¹ raised to that, which understates the entropy of what is loosely bound.", "°C": [200, 300, 400], "forward": {"rev-vdW-DF2_zero_point_change_to_the_top_eV": -0.15, "rev-vdW-DF2_prefactor_over_the_top_at_300_°C_per_s": "2.9e+12", "log10_rate_constant_per_s": {"rev-vdW-DF2": [0.6, 2.7, 4.2], "r²SCAN+rVV10": [2.0, 3.9, 5.2], "optB88-vdW": [-0.4, 1.9, 3.5], "RPBE": [-0.7, 1.6, 3.3], "range": [2.7, 2.3, 1.9], "range_without_RPBE": [2.4, 2.0, 1.7]}}, "backward": {"rev-vdW-DF2_zero_point_change_to_the_top_eV": -0.1, "rev-vdW-DF2_prefactor_over_the_top_at_300_°C_per_s": "3.4e+12", "log10_rate_constant_per_s": {"rev-vdW-DF2": [3.5, 5.1, 6.2], "r²SCAN+rVV10": [5.1, 6.4, 7.3], "optB88-vdW": [3.2, 4.8, 5.9], "RPBE": [3.7, 5.3, 6.3], "range": [1.9, 1.6, 1.4], "range_without_RPBE": [1.9, 1.6, 1.4]}}}, "in_rev-vdW-DF2": {"apart": {"CH3NC(CH3)O*": "N to 2 Co; O to 1 Co", "O*": "O to 3 Co", "CH3C(O)NCH2*": "C to 1 Co; N to 2 Co; O to 1 Co", "OH*": "O to 3 Co"}, "along_the_path": {"before": {"eV_against_the_top_on_the_structures_mesh": -1.12, "parting_C1–H3_Å": 1.09, "forming_H3–O12_Å": 2.03, "bonded": "N to 2 Co; O to 1 Co; O to 3 Co"}, "top": {"eV_against_the_top_on_the_structures_mesh": 0.0, "parting_C1–H3_Å": 1.45, "forming_H3–O12_Å": 1.2, "bonded": "C to 1 Co; H to 1 Co; N to 2 Co; O to 1 Co; O to 2 Co"}, "after": {"eV_against_the_top_on_the_structures_mesh": -0.76, "parting_C1–H3_Å": 3.53, "forming_H3–O12_Å": 0.97, "bonded": "C to 1 Co; N to 2 Co; O to 1 Co; O to 3 Co"}}, "at_the_top": {"bonds_to_the_slab_Å": {"C1–Co(s)": [2.29], "H3–Co(s)": [1.81], "N5–Co(s)": [2.05, 2.05], "O11–Co(s)": [1.98], "O12–Co(s)": [1.89, 1.89]}, "own_bonds_Å": {"C1–N5": 1.47, "N5–C6": 1.36, "C6–C7": 1.5, "C6–O11": 1.27, "H3–O12": 1.2}, "bader_charge_e": -1.42, "bader_charges_e": {"C1": 0.04, "N5": -1.12, "C6": 1.25, "C7": 0.02, "O11": -1.13, "O12": -1.02}, "work_function_eV": {"clean": 5.21, "with_it": 4.23}, "d_band_centre_of_the_bonded_atoms_when_clean_eV": -1.39, "moment_of_the_cell_μB": {"clean": 106.89, "with_it": 106.99}, "largest_move_of_a_slab_atom_Å": 0.11, "wavenumbers_cm-1": "1264i 69 126 127 130 156 229 266 276 334 344 411 510 547 568 581 642 838 981 1005 1023 1054 1109 1217 1306 1350 1392 1404 1422 1488 1567 2886 2951 2954 3005 3069", "structure_Å": "C1 0.00 0.00 2.26; H2 0.31 0.87 2.87; H3 -1.18 0.68 1.75; H4 -0.59 -0.70 2.87; N5 1.17 -0.68 1.69; C6 2.12 -1.20 2.52; C7 1.98 -1.09 4.01; H8 1.04 -1.55 4.35; H9 1.95 -0.03 4.32; H10 2.83 -1.59 4.49; O11 3.13 -1.78 2.04; O12 -2.16 1.25 1.37; Co(s) -0.59 0.34 0.07; Co(s) 1.88 0.34 0.05; Co(s) 0.65 -1.80 0.06; Co(s) 3.20 -1.85 0.06; Co(s) -3.14 0.31 0.06; Co(s) -1.85 2.56 0.06"}}, "run_times": ["a search for a fragment's poses with the learned potential PET-MAD (75 atoms): 771 s on 16 vCPUs (AMD EPYC).", "a search for a step's saddles with the learned potential PET-MAD (76 atoms): 1,978 s on 16 vCPUs (Intel Xeon).", "rev-vdW-DF2 search for a saddle and its ends in our DFT code, with the learned potential PET-MAD choosing the steps, 2 runs (76 atoms): 1,337 to 2,396 s each on 16 vCPUs (Intel Xeon).", "rev-vdW-DF2 relaxation of a slab in our DFT code (64 atoms): 82 s on 16 vCPUs (Intel Xeon).", "rev-vdW-DF2 single point on a slab in our DFT code, with a search for lower electronic states, 3 runs (64 to 76 atoms): 138 to 325 s each on 16 vCPUs (Intel Xeon).", "r²SCAN+rVV10 single point on a slab in our DFT code, with a search for lower electronic states, 2 runs (64 to 76 atoms): 241 to 291 s each on 16 vCPUs (AMD EPYC).", "optB88-vdW single point on a slab in our DFT code, with a search for lower electronic states, 2 runs (64 to 76 atoms): 206 to 277 s each on 16 vCPUs (AMD EPYC, Intel Xeon).", "RPBE single point on a slab in our DFT code, with a search for lower electronic states, 2 runs (64 to 76 atoms): 124 to 386 s each on 16 vCPUs (AMD EPYC, Intel Xeon).", "searches for saddles and their ends with a learned potential, and not DFT (76 atoms): 19 s on one shared H100.", "rev-vdW-DF2 force constants of an adsorbate by finite differences in our DFT code, 2 runs (76 atoms): 1,304 to 2,126 s each on 16 vCPUs (Intel Xeon)."]}